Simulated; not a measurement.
{"formula": "AgZnGaSe3", "space_group": "Cm", "property": "refractive index and optical absorption", "method": {"name": "r²SCAN+rVV10 by independent particles, moved to HSE06's gap, without excitons, local fields, phonons or spin–orbit coupling", "program": "dft", "known_error": "In our tests on 54 crystals with direct gaps over 1.2 eV, it missed the refractive index measured below the gap by 3% on average, while Abbe numbers were about a quarter too high, and absorption near the edge was often only half the measured."}, "notes": ["The onsets share the error of HSE06's gap. In our tests on 80 compounds of Cu or Ag, HSE06 missed the measured gap by 0.35 eV on average, and was usually too narrow.", "The remaining notes are on the crystal's structure and ground state.", "r²SCAN+rVV10 puts Cu's and Ag's filled d levels too high, so such a compound's gap is typically 0.6 to 1.1 eV too narrow, and can close."], "values": {"refractive_index_at_long_wavelengths": 2.64, "electronic_permittivity": 6.98, "refractive_index_at_589_nm": 2.85, "refractive_index_at_589_nm_by_polarisation": {"along b": 2.67, "at 14° from a": 2.9, "at 12° from c": 2.98}, "birefringence_at_long_wavelengths": 0.044, "birefringence_at_589_nm": 0.307, "abbe_number": null, "onset_of_direct_absorption_at_1_per_μm_eV": 1.32, "onset_above_band_gap_eV": 0.18, "onset_of_direct_absorption_at_10_per_μm_eV": 2.98, "direct_absorption_at_589_nm_per_μm": 5.6, "efficiency_of_an_ideal_solar_cell_0.5_μm_thick_by_direct_absorption_percent": 26.3}, "structure": {"cell": {"a": 13.525, "b": 3.983, "c": 5.901, "beta": 116.05}, "sites": [["Ag", "2a", 0, 0, 0], ["Zn", "2a", 0.3319, 0, 0.346], ["Ga", "2a", 0.6632, 0, 0.6591], ["Se", "2a", 0.1751, 0, 0.9172], ["Se", "2a", 0.497, 0, 0.2872], ["Se", "2a", 0.8209, 0, 0.5714]], "relaxed_in": "r²SCAN+rVV10", "starting_structure": "a calculated one, made by putting other elements into a structure from the Materials Project or the Crystallography Open Database and relaxing it with the learned potential PET-OMat"}, "ground_state": {"method": "r²SCAN+rVV10", "program": "dft", "energy_above_hull_meV_per_atom": 20, "magnetic_order": "none"}, "notes_on_the_results": {"notes": ["Every transition is moved up by 0.58 eV, which makes the least direct gap 1.18 eV, as in HSE06. The band gap in HSE06 is 1.14 eV, and without phonons nothing is absorbed between the two.", "The transition across r²SCAN+rVV10's least direct gap, at Γ, is allowed: its Kane energy 2|p|²/m is 1.7 eV, as a mean over polarisations.", "Some polarisation reaches 1 per μm at 1.20 eV, and at 1.81 eV all of them do, a spread of 0.61 eV.", "Up to 8 eV, the mean ε₂, smoothed, has peaks of 5.7 at 3.8 eV, 9.3 at 6.4 eV and 8.9 at 7.4 eV.", "Light of 589 nm lies above the direct gap, so the index there is the real part of a complex one, which we haven't tested and which can change fast with the wavelength. The mean index doesn't rise from 656 nm to 486, where it is 2.87 and 2.86, so it has no Abbe number.", "Sunlight (AM1.5G) offers 42.9 mA/cm² above the band gap of 1.14 eV, of which a film 500 nm thick on a mirror, with no reflection at its front, absorbs 34.0. With only the radiative loss of a perfect absorber with that gap, a film's efficiency would be 26.3%."]}, "run_times": {"this_property": ["HSE06 single point with band energies (6 atoms, 135 k-points, bands at 1 k-point): 2.2 min on 16 vCPUs (Intel Xeon).", "r²SCAN+rVV10 single point with independent-particle optics, 2 runs (6 atoms, 243 k-points): 29 s (1 k-point for the optics, 10 empty bands) and 13 min (27 empty bands) on 4 vCPUs (AMD EPYC).", "Together these used 90 vCPU-minutes."]}}